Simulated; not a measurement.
{"formula": "C18H30Ni2O24Zn", "space_group": "C2", "property": "effective masses", "method": {"name": "r²SCAN+U+rVV10 without spin–orbit coupling or phonons, as the bare bands' conductivity masses, averaged over each edge's carriers at 300 K", "program": "The DFT code and BoltzTraP2 26.3.1"}, "notes": ["A carrier's mass is the harmonic mean over directions.", "The distance to the next band is the least at one k-point, among the states within 0.1 eV of the edge.", "A density-of-states mass is that of one band with both spins which would hold as many carriers.", "The moments are held in their order, which a real crystal may have lost at 300 K. Another order, even of nearly the same energy, can halve or double a heavy mass.", "Values are capped at 50 mₑ. A heavier mass is only rough, and the interpolation's noise can make it far too light.", "These masses can depend strongly on the U, and with the same U two codes differed by a quarter in one of our tests. Real carriers in such a crystal may hop as small polarons, which are left out.", "Coordinates of k are in the reciprocal axes of the conventional cell.", "The remaining notes are on the crystal's structure and ground state.", "In our tests on oxides of divalent Mn or Ni, the gap in r²SCAN with a U was mostly too narrow, by up to 1.8 eV.", "r²SCAN+U+rVV10 can choose the wrong magnetic order, or give one to a crystal that really has none."], "caution": "Some of these results are doubtful; see the notes after them.", "values": {"electron_mass_mₑ": 45, "electron_masses_by_direction_mₑ": {"at 2° from c": 24, "along b": "over 50", "at 2° from the normal to the bc plane": "over 50"}, "electron_density_of_states_mass_mₑ": 15, "effective_density_of_conduction_states_at_300_K_per_cm3": 1.5e+21, "conduction_bottom_at": "zone-boundary point k = (0.5, 0.5, 0)", "distance_to_the_next_conduction_band_of_its_spin_eV": 0.0, "distance_to_the_conduction_bottom_of_the_other_spin_eV": 0.0, "hole_mass_mₑ": 36, "hole_masses_by_direction_mₑ": {"along b": 17, "at 6° from c": "over 50", "at 6° from the normal to the bc plane": "over 50"}, "hole_density_of_states_mass_mₑ": 11, "effective_density_of_valence_states_at_300_K_per_cm3": 9.4e+20, "valence_top_at": "near k = (0.23, 0, 0.27)", "distance_to_the_next_valence_band_of_its_spin_eV": 0.0, "distance_to_the_valence_top_of_the_other_spin_eV": 0.3}, "structure": {"cell": {"a": 16.871, "b": 12.98, "c": 6.383, "beta": 111}, "sites": [["Zn", "2a", 0, 0.0029, 0], ["Ni", "4c", 0.2418, 0.2128, 0.7662], ["H", "2a", 0, 0.605, 0], ["H", "2b", 0, 0.3379, 0.5], ["H", "4c", 0.0623, 0.9304, 0.6845], ["H", "4c", 0.0775, 0.8754, 0.339], ["H", "4c", 0.0923, 0.0447, 0.7013], ["H", "4c", 0.1183, 0.8678, 0.1484], ["H", "4c", 0.1323, 0.319, 0.2002], ["H", "4c", 0.1332, 0.6226, 0.6983], ["H", "4c", 0.1271, 0.1274, 0.4101], ["H", "4c", 0.1463, 0.7956, 0.863], ["H", "4c", 0.1698, 0.155, 0.0617], ["H", "4c", 0.1981, 0.05, 0.5644], ["H", "4c", 0.2134, 0.8772, 0.0313], ["H", "4c", 0.1845, 0.7641, 0.5301], ["H", "4c", 0.2446, 0.0784, 0.0785], ["H", "4c", 0.2475, 0.3505, 0.4502], ["C", "2a", 0, 0.1953, 0], ["C", "2a", 0, 0.3083, 0], ["C", "2a", 0, 0.5216, 0], ["C", "2b", 0, 0.4211, 0.5], ["C", "2b", 0, 0.635, 0.5], ["C", "2b", 0, 0.7496, 0.5], ["C", "4c", 0.0747, 0.3615, 0.1133], ["C", "4c", 0.0747, 0.4739, 0.6132], ["C", "4c", 0.075, 0.581, 0.6112], ["C", "4c", 0.0752, 0.4684, 0.1119], ["C", "4c", 0.1523, 0.4122, 0.7355], ["C", "4c", 0.1568, 0.5249, 0.2264], ["O", "4c", 0.063, 0.9948, 0.7639], ["O", "4c", 0.067, 0.1452, 0.1089], ["O", "4c", 0.0705, 0.7975, 0.5681], ["O", "4c", 0.0871, 0.913, 0.218], ["O", "4c", 0.1468, 0.3162, 0.703], ["O", "4c", 0.1573, 0.6194, 0.1804], ["O", "4c", 0.1567, 0.1058, 0.565], ["O", "4c", 0.1745, 0.8156, 0.0192], ["O", "4c", 0.2177, 0.458, 0.866], ["O", "4c", 0.2197, 0.476, 0.3591], ["O", "4c", 0.2244, 0.1499, 0.0429], ["O", "4c", 0.2372, 0.7781, 0.5072]], "relaxed_in": "r²SCAN+U+rVV10 (U = 2.4 eV on Ni)", "starting_structure": "a measured one from the Crystallography Open Database"}, "ground_state": {"method": "r²SCAN+U+rVV10", "program": "dft", "energy_above_hull_meV_per_atom": 85, "magnetic_order": "ferromagnetic", "kind_of_order_is_decided_in_this_method": false}, "notes_on_the_results": {"notes": ["Electrons, whose edge lies at the zone-boundary point k = (0.5, 0.5, 0): 24.3 mₑ at 2° from c, 62 along b and 100 at 2° from the normal to the bc plane, with a harmonic mean of 44.8. Their density-of-states mass, that of one band with both spins which would hold as many carriers as all their valleys do, is 15.2 mₑ. At the edge's own wavevector, the next band of its spin lies 0.23 eV higher. Among the states within 0.1 eV of the edge, that vertical distance falls to zero. The other spin's edge lies at about the same level.", "Holes, whose edge lies at a point near k = (0.23, 0, 0.27): 17.3 mₑ along b, 60 at 6° from c and 130 at 6° from the normal to the bc plane, with a harmonic mean of 36.5. Their density-of-states mass, that of one band with both spins which would hold as many carriers as all their valleys do, is 11.2 mₑ. At the edge's own wavevector, the next band of its spin lies 0.06 eV lower. Among the states within 0.1 eV of the edge, that vertical distance falls to zero. The other spin's edge lies about 0.30 eV lower.", "HSE06 puts the valence top near k = (1, 0, −0.33), so the holes' masses may differ from these.", "The remaining notes are on the crystal's structure and ground state.", "The magnetic order is undecided, since the lowest states are too close to rank with confidence."], "on_the_method": {"known_error": "We have no test on magnets or on bands as narrow as its electrons' and holes', whose masses depend strongly on the functional and the U, and whose real carriers often hop as small polarons."}}, "run_times": {"this_property": ["r²SCAN+U+rVV10 single point with band energies, 6 runs (75 atoms, 72 k-points, spin-polarised): from 98 s (bands at 9 k-points) to 17 min (bands at 320 k-points) on 16 vCPUs (Intel Xeon), summing to 44 min.", "BoltzTraP2, band interpolation and Boltzmann transport (75 atoms, 15 bands, 170 irreducible k-points): 7 s on 4 vCPUs (AMD EPYC).", "Together these used 12 vCPU-hours."]}}